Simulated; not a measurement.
{"formula": "La2AuGe3", "space_group": "Fmmm", "property": "orbital make-up of the electronic states", "method": {"name": "r²SCAN, with Löwdin's projections of the states", "program": "our DFT code", "known_error": "In our tests on 61 crystals, our DFT code and VASP agreed within 0.05 eV on a centre and 1 point on a share nine times in ten, but another choice of orbitals often changes a share by 10 to 60% of itself, and typically moves a centre by 0.1 eV, or by 0.3 for an early metal's d and 0.7 for a metal's p."}, "notes": ["Our DFT code projects the states on free atoms' orbitals, made orthogonal by Löwdin's method, and our own script averages over energy, so counts and shares are approximate.", "A shell's centre is the mean energy of the middle 80% of its filled states, over all its element's atoms, and its marks are the means around their 10% and 90% points. Its count includes its share of the bonds, so a formally empty shell has one too.", "Energies are from the Fermi level, and states are counted down to −12 eV, or −17 for La 5d, Ge 4s and Ge 4p. A shell may have gaps between its marks, so its centre is a mean and needn't be a level. Weight in a distant band can pull a mark far out, and the centre too.", "Densities of states are of both spins, and are converged to about 5%, except beside narrow peaks and in dips. Those at the Fermi level are averaged over about 0.1 eV, so beside a steep edge they take in its tail.", "The rest of the states lies in shells that aren't named, such as most elements' outer s, or in no orbital, as between the atoms. Most metals' empty p shells aren't projected on, so their neighbours' counts and shares take in part of that weight.", "The d shell of La is wide enough to take in part of the neighbours' states, so its weight in the filled states and at the Fermi level can be too high.", "The f shell of La is empty in the free atom, so its count is mixed in from other states, and its weight in the filled states and at the Fermi level depends much on the projection.", "These states are calculated without spin–orbit coupling, which would split Au 5d."], "caution": "The crystal's structure or ground state is in some doubt; see the notes after the results.", "values": {"filled_shells": {"La 5d": {"electrons_per_atom": 2.2, "centre_eV": -2.4, "lower_mark_eV": -7.9, "upper_mark_eV": -0.3}, "La 4f": {"electrons_per_atom": 0.2, "centre_eV": -2.07, "lower_mark_eV": -6.2, "upper_mark_eV": -0.3}, "Au 5d": {"electrons_per_atom": 9.5, "centre_eV": -5.6, "lower_mark_eV": -6.7, "upper_mark_eV": -4.3}, "Ge 4s": {"electrons_per_atom": 1.3, "centre_eV": -9.25, "lower_mark_eV": -11.3, "upper_mark_eV": -4.0}, "Ge 4p": {"electrons_per_atom": 2.9, "centre_eV": -3.35, "lower_mark_eV": -7.5, "upper_mark_eV": -1.2}}, "states_at_the_fermi_level_per_eV_per_atom": 0.34, "mean_states_per_eV_per_atom_in_ranges_from_the_fermi_level": {"−1.5 to 0 eV": 0.42, "−0.3 to 0 eV": 0.33, "0 to 0.3 eV": 0.46, "0 to 1.5 eV": 0.64}, "shares_at_the_fermi_level_percent": {"La 5d": 59, "Ge 4p": 16, "La 4f": 7, "Ge 4s": 5, "Au 5d": 4, "the rest": 8}, "states_at_the_fermi_level_per_eV_per_atom_of_its_element": {"La 5d": 0.6, "La 4f": 0.072, "Au 5d": 0.074, "Ge 4s": 0.035, "Ge 4p": 0.11}}, "structure": {"cell": {"a": 8.636, "b": 8.832, "c": 14.953}, "sites": [["La", "8f", 0.25, 0.25, 0.25], ["La", "8h", 0, 0.2447, 0], ["Au", "8i", 0, 0, 0.3334], ["Ge", "8i", 0, 0, 0.1656], ["Ge", "16n", 0.25, 0, 0.0828]], "relaxed_in": "r²SCAN", "starting_structure": "a guess, made by putting other elements into a known structure and scaling its cell"}, "ground_state": {"method": "r²SCAN", "program": "our DFT code", "energy_above_hull_meV_per_atom": 10, "magnetic_order": "none"}, "notes_on_the_results": {"notes": ["Within 1.5 eV of the Fermi level the density of states, per eV and atom and averaged over about 0.1 eV, is highest (1.07) at the upper end of that range. Within 1.5 eV of the Fermi level it is lowest (0.16) at −0.90 eV.", "The remaining notes are on the crystal's structure and ground state.", "The crystal lies 10 meV per atom above another structure of this formula, one from Alexandria in space group C2/m."]}, "run_times": {"this_property": ["Our DFT code, r²SCAN single point with density of states (12 atoms, 6×6×6 k-mesh, 12×12×12 k-mesh for the density of states): 68 s on 16 vCPUs (Intel Xeon)."]}}